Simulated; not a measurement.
{"material": "amorphous Hf₄₅Mg₃₉Zr₁₆ oxynitride with 7% N", "family": "amorphous high-κ oxides", "design": {"base": "Hf", "second": "Mg", "second_percent": 39, "third": "Zr", "third_percent": 16, "fourth": null, "fourth_percent": 0, "nitrogen": 7}, "nominal_atomic_percent": {"Hf": 17.61, "Mg": 15.26, "N": 4.26, "O": 56.61, "Zr": 6.26}, "method": "One cell of this glass, which learned potentials quenched from the melt and DFT then relaxed. One cell's values scatter about the glass's. Springs kept the hot anions from pairing. So fast a quench leaves more disorder than a real glass has, and the composition may really crystallise or unmix. VASP then calculated the cells in r²SCAN+rVV10 at one k-point, without spin. A learned potential proposes how the ions follow a strain or a field, and directions in which it slides are pinned. That can leave one cell's modulus a fifth too high. The moduli are Voigt's averages, an upper bound. Neighbours are counted within 1.32 times the cation's usual distance to its three nearest anions, and their means are over the cations. The mean bond length averages each kind of bond's median. The formation energy is from the elements' crystals and molecules, with no correction. The electrons' responses are plain r²SCAN's. The spectrum is of independent electrons on a finer mesh, with the empty bands raised by HSE06's shift. Tauc's line is fitted where α is 30,000 to 200,000 per cm, and no gap is given where it ends well below the cells' lowest transitions. The index is at 633 nm, from ε∞ in a finite field, with that spectrum's dispersion.", "check_against_measurements": {"summary": "Against measurements on dense films and bulk glasses of oxides and oxynitrides, this method's mean error, and its root-mean-square error in a change, were: density 1% low and 5% (45 cases); Young's modulus 18% low and 21% (29 cases); index 1% high and 3% (34 cases); dielectric constant κ 3% low and 37% (76 cases); Tauc gap 13% low and 23% (31 cases, and 1 with no value). Over amorphous materials of all sorts, they were 1% high and 2% for 50 bond lengths, and 1% high and 13% for 53 coordination numbers. No formation energy or thermal conductivity was compared.", "properties": {"density": {"bar": "met", "least_change_taken_as_resolved": "12%"}, "Young's modulus": {"bar": "missed, with an error in a change of 21% (23% among films), against a bar of 11% and 64% for predicting no change", "least_change_taken_as_resolved": "26%"}, "refractive index": {"bar": "missed, with an error in a change of 4.1% among films, against a bar of 3.5% and 19% for predicting no change", "least_change_taken_as_resolved": "7%"}, "dielectric constant κ": {"bar": "missed, with an error in a change of 37% (45% among films), against a bar of 15% and 90% for predicting no change", "least_change_taken_as_resolved": "57%"}, "Tauc gap": {"bar": "missed, with an error in a change of 23%, against a bar of 9% and 39% for predicting no change", "least_change_taken_as_resolved": "26%"}, "mean bond length": {"bar": "missed, with an error in a change of 2.7% among films, against a bar of 2% and 22% for predicting no change", "least_change_taken_as_resolved": "4%"}, "mean coordination number": {"bar": "missed, with an error in a change of 13% (15% among films), against a bar of 10% and 69% for predicting no change", "least_change_taken_as_resolved": "17%"}}}, "atoms_in_the_cell": {"Hf": 17, "Mg": 15, "N": 4, "O": 55, "Zr": 6}, "density_g_per_cm3": 6.872, "youngs_modulus_gpa": 143.257, "mean_coordination": 5.737, "mean_bond_length_angstrom": 2.08, "formation_energy_ev_per_atom": -3.312, "static_dielectric_constant": 17.418, "refractive_index": 2.035, "tauc_gap_ev": 4.291, "bulk_modulus_gpa": 132.6, "shear_modulus_gpa": 54.267, "electronic_dielectric_constant": 4.003, "hse06_gap_between_levels_at_gamma_ev": 4.399, "failures": [], "structure_from_the_learned_potential": {"cubic_cell_side_angstrom": 10.577, "positions_angstrom": {"Hf": [[9.16, 3.9, 8.995], [2.366, 2.275, 5.511], [9.863, 9.677, 1.777], [5.173, 2.331, 3.863], [3.343, 6.014, 2.309], [4.249, 2.688, 8.393], [3.106, 10.376, 3.19], [7.514, 6.802, 9.573], [1.633, 7.768, 10.16], [1.832, 5.017, 8.53], [8.551, 8.202, 4.338], [1.14, 8.064, 3.813], [6.213, 8.733, 1.752], [3.573, 2.898, 0.899], [9.836, 6.747, 7.136], [0.391, 2.369, 2.973], [4.608, 7.704, 7.575]], "Mg": [[5.972, 5.74, 3.251], [0.524, 4.746, 0.848], [4.288, 5.85, 10.283], [4.162, 10.535, 9.907], [7.751, 0.558, 4.059], [4.933, 8.155, 4.485], [10.076, 3.149, 6.164], [4.188, 4.954, 5.653], [10.196, 10.514, 5.718], [7.005, 1.653, 7.027], [0.958, 1.857, 10.516], [0.151, 5.267, 4.29], [7.372, 8.923, 7.044], [8.814, 6.313, 1.616], [4.621, 0.038, 6.438]], "N": [[8.041, 2.732, 10.266], [4.586, 4.428, 1.799], [8.378, 3.083, 7.26], [2.113, 6.073, 0.584]], "O": [[3.331, 9.323, 7.303], [6.342, 4.2, 4.547], [0.702, 1.403, 6.472], [2.924, 1.537, 9.909], [2.588, 9.428, 9.72], [2.811, 8.84, 4.53], [7.637, 7.649, 0.761], [9.219, 1.942, 4.02], [0.759, 6.874, 8.582], [5.592, 8.902, 6.166], [1.653, 1.15, 3.864], [5.746, 10.174, 0.392], [10.312, 9.598, 3.968], [7.454, 5.046, 2.177], [0.345, 0.657, 9.195], [10.534, 7.124, 5.271], [0.119, 4.827, 7.288], [4.305, 6.318, 4.123], [3.43, 4.11, 9.642], [4.023, 1.479, 2.258], [1.655, 9.191, 2.15], [6.773, 7.541, 3.527], [0.234, 9.41, 7.308], [8.747, 8.036, 8.409], [8.073, 7.203, 6.036], [6.179, 5.333, 9.977], [6.804, 2.411, 2.536], [6.384, 1.382, 5.175], [3.282, 6.651, 8.735], [1.636, 6.164, 3.4], [7.962, 9.703, 2.718], [0.563, 3.705, 9.637], [2.856, 4.011, 7.066], [8.543, 10.397, 0.207], [9.163, 5.516, 10.453], [8.314, 9.867, 5.52], [1.625, 3.11, 1.465], [8.258, 5.572, 8.048], [9.777, 7.559, 2.707], [9.983, 4.279, 2.551], [7.898, 0.132, 8.211], [10.452, 8.654, 0.081], [4.728, 7.25, 1.394], [4.944, 9.554, 3.082], [3.193, 1.412, 7.208], [5.437, 0.865, 8.351], [5.354, 2.427, 10.378], [0.019, 0.962, 1.562], [6.074, 8.039, 8.81], [5.377, 6.046, 6.737], [0.874, 3.495, 4.734], [8.905, 4.701, 5.122], [3.688, 3.48, 4.525], [3.888, 0.901, 4.812], [5.663, 3.372, 7.184]], "Zr": [[6.631, 3.821, 0.693], [1.819, 10.549, 7.938], [8.159, 3.668, 3.536], [7.175, 4.669, 6.505], [9.55, 9.812, 9.092], [7.006, 0.916, 9.956]]}}, "structure_relaxed_by_dft": {"cubic_cell_side_angstrom": 10.566, "positions_angstrom": {"Hf": [[9.16, 3.884, 8.98], [2.368, 2.267, 5.489], [9.829, 9.651, 1.761], [5.16, 2.331, 3.842], [3.342, 5.999, 2.313], [4.241, 2.709, 8.368], [3.112, 10.361, 3.18], [7.518, 6.799, 9.564], [1.651, 7.768, 10.163], [1.83, 5.02, 8.55], [8.543, 8.177, 4.341], [1.141, 8.055, 3.806], [6.206, 8.732, 1.747], [3.57, 2.898, 0.882], [9.839, 6.736, 7.135], [0.388, 2.35, 2.967], [4.603, 7.709, 7.571]], "Mg": [[5.963, 5.726, 3.259], [0.519, 4.73, 0.856], [4.289, 5.857, 10.277], [4.157, 10.543, 9.896], [7.731, 0.544, 4.059], [4.936, 8.147, 4.482], [10.076, 3.152, 6.152], [4.171, 4.95, 5.663], [10.177, 10.509, 5.698], [6.984, 1.663, 7.018], [0.966, 1.838, 10.516], [0.146, 5.257, 4.282], [7.361, 8.901, 7.042], [8.801, 6.303, 1.612], [4.61, 0.044, 6.436]], "N": [[8.041, 2.73, 10.264], [4.596, 4.413, 1.81], [8.366, 3.09, 7.241], [2.11, 6.042, 0.572]], "O": [[3.315, 9.318, 7.3], [6.335, 4.187, 4.544], [0.699, 1.403, 6.462], [2.92, 1.552, 9.882], [2.58, 9.446, 9.717], [2.82, 8.826, 4.523], [7.639, 7.649, 0.765], [9.208, 1.922, 4.021], [0.748, 6.861, 8.598], [5.584, 8.903, 6.166], [1.649, 1.127, 3.865], [5.738, 10.167, 0.391], [10.299, 9.581, 3.954], [7.447, 5.046, 2.186], [0.339, 0.665, 9.188], [10.514, 7.121, 5.266], [0.134, 4.827, 7.277], [4.296, 6.311, 4.127], [3.441, 4.119, 9.636], [4.005, 1.473, 2.247], [1.68, 9.151, 2.135], [6.763, 7.524, 3.529], [0.23, 9.403, 7.299], [8.736, 8.028, 8.389], [8.049, 7.165, 6.039], [6.171, 5.344, 9.974], [6.797, 2.405, 2.523], [6.377, 1.39, 5.16], [3.272, 6.677, 8.747], [1.626, 6.15, 3.395], [7.945, 9.683, 2.719], [0.57, 3.692, 9.634], [2.855, 4.017, 7.074], [8.53, 10.384, 0.212], [9.149, 5.498, 10.444], [8.302, 9.839, 5.515], [1.621, 3.095, 1.469], [8.262, 5.562, 8.051], [9.769, 7.542, 2.702], [9.965, 4.251, 2.547], [7.885, 0.128, 8.202], [10.443, 8.644, 0.068], [4.711, 7.255, 1.395], [4.963, 9.562, 3.093], [3.192, 1.421, 7.188], [5.426, 0.88, 8.329], [5.352, 2.426, 10.371], [0.027, 0.936, 1.566], [6.074, 8.036, 8.804], [5.368, 6.055, 6.73], [0.879, 3.488, 4.717], [8.901, 4.701, 5.109], [3.686, 3.482, 4.524], [3.889, 0.9, 4.801], [5.658, 3.392, 7.167]], "Zr": [[6.628, 3.826, 0.697], [1.814, 10.56, 7.921], [8.149, 3.652, 3.535], [7.171, 4.699, 6.487], [9.54, 9.805, 9.075], [7.001, 0.919, 9.944]]}}, "run_times": ["melt and quench on the learned potential PET-MAD-S 1.6, 6 runs (97 to 100 atoms): 3,234 to 8,465 s each on 4 vCPUs (AMD EPYC, Intel Xeon).", "r²SCAN+rVV10 relaxation in VASP, 6 runs (97 to 100 atoms): 258 to 618 s each on 16 vCPUs (AMD EPYC, Intel Xeon).", "r²SCAN response to a field in VASP, 4 runs (97 to 100 atoms): 712 to 1,078 s each on 16 vCPUs (AMD EPYC, Intel Xeon).", "r²SCAN+rVV10 force constants in VASP, 4 runs (97 to 100 atoms): 459 to 1,037 s each on 16 vCPUs (AMD EPYC).", "r²SCAN+rVV10 elastic constants in VASP, 6 runs (97 to 100 atoms): 691 to 2,166 s each on 16 vCPUs (AMD EPYC, Intel Xeon).", "HSE06 levels in VASP, 4 runs (97 to 100 atoms): 142 to 445 s each on 16 vCPUs (AMD EPYC, Intel Xeon).", "r²SCAN optical spectrum in VASP, 4 runs (97 to 100 atoms): 429 to 649 s each on 16 vCPUs (AMD EPYC, Intel Xeon)."]}